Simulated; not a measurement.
{"layers_of": "Me-amd", "formula": "C4H9N2", "series": "Only the coverage changes.", "abbreviations": {"Me-amd": "N,N'-dimethylacetamidinate, C4H9N2"}, "face": "NiSi(111)", "about": "Part of a network of reactions for the thermal atomic layer deposition of NiSi on itself. The slab was cut from the crystal at rev-vdW-DF2's lattice (a = 5.156, b = 3.364, c = 5.600 Å), and is 8.2 Å thick, with its lowest 57% of atoms held and Ni and Si outermost. In rev-vdW-DF2 it had the lowest surface energy, by only 1 to 3%, of 39 endings of 9 low-index faces that aren't polar, each in its smallest cell, at chemical potentials midway between those of the film's equilibria with its two neighbouring solids. In rev-vdW-DF2's tests of this slab with Cl, CO and an adatom, a finer k-mesh than the energies' moved an energy of adsorption by up to 0.01 eV (0.8%), a wider cell (where the site was the same) by 0.009 eV (0.7%), and more held layers by 0.03 eV (2.3%), where the percentages are of those energies' mean size.", "method": "Plane-wave PAW DFT in our DFT code. rev-vdW-DF2 made the structures and vibrations, from starts that learned potentials proposed, and r²SCAN+rVV10, optB88-vdW and RPBE are single points on those structures. optB88-vdW is close kin to rev-vdW-DF2, so their agreement shows little. RPBE has no dispersion, so it binds large fragments too weakly, to the slab and to each other. A star marks what is adsorbed. Energies are electronic, with no zero-point energy unless they say so. PET-MAD ran with D3 dispersion. The slab is Ni56Si64, with its lowest 68 atoms held, in a cell of 1.54 nm² by 27.5 Å, with a dipole correction. Its k-mesh is 2×2 shifted for structures and 3×3 shifted for energies, which are extrapolated from a Gaussian smearing of 0.2 eV. Each energy had a search for lower electronic states. rev-vdW-DF2's also tested for a magnet, and the other methods have spin only where it found one. Each layer is the lowest that was found with every copy whole and touching the slab, and with no atom of the slab over about 1.8 Å from its site. It has to repeat with the cell, so an order that doesn't fit is missed. Copies may not come within bonding distance, of about 1.25 single bonds, except by metal, Si or B atoms, or as bare P. Nothing here tests a layer against breaking up, or against a compound of the film. The cell holds only a few copies, and some counts can't pack evenly in it. So where the binding jumps, and by how much, depends on the cell as well as on the ligand. ", "known_errors": ["Against 9 binding energies of H, O and small molecules on Ru, Rh and Ir, derived from measurements, the mean absolute error was 0.33 eV (29% of the mean size) in rev-vdW-DF2, 0.49 (43%) in r²SCAN+rVV10, 0.33 (29%) in optB88-vdW and 0.29 (25%) in RPBE. In rev-vdW-DF2, all of them were too strong. RPBE's error is mostly that of NH₃ and two alkanes, which it binds too weakly or not at all. In rev-vdW-DF2, 7 differences between them of over 0.2 eV (0.61 on average) were 25% off, and 100% had the right sign. So rev-vdW-DF2 missed our pass mark (0.2 eV and 25%, with differences under 50% off and 85% right in sign). Trends between faces are barely tested. No measured case had a halogen, a precursor or a large ligand, or was on Mo or a compound.", "Against the 7 densest layers seen in vacuum on Ru and Rh, the mean absolute error was 0.10 of a layer (17% of the mean size) in rev-vdW-DF2, 0.14 (23%) in r²SCAN+rVV10, 0.10 (17%) in optB88-vdW and 0.08 (14%) in RPBE. Ours end where one more molecule binds by under 30 kT, partly at assumed temperatures, and Cl's and Br's were 56% and 31% too dense in rev-vdW-DF2, though slow sticking may limit the measured ones. Against 2 measured falls of binding with coverage on Ru, the mean absolute error was 0.18 eV (41% of the mean size) in rev-vdW-DF2, 0.15 (34%) in r²SCAN+rVV10, 0.18 (40%) in optB88-vdW and 0.07 (16%) in RPBE. So rev-vdW-DF2 met our pass mark (20% in the layers, and 0.2 eV and 50% in the falls). No measured case was of a large ligand, or on Mo or a compound.", "For 42 random fragments and faces, a search twice as long from another seed differed by 0.010 eV a copy on average over 216 counts (4% of their mean change with coverage), and 0.24 at worst, where no atom of the slab had moved by over 0.8 Å. Where one had, it was 0.037 eV a copy on average over 69 counts (11% of their mean change with coverage), and 0.23 at worst.", "In 54 random cases with no spin in the narrower cells, VASP's r²SCAN+rVV10 gave the changes in a copy's mean energy with coverage within 0.011 eV of this program's on average (2.4% of their mean size), and 0.05 eV at worst."], "search": "At each count the learned potential PET-MAD began 48 to 112 relaxations, of ordered and random arrangements and of changes to the lowest. Another learned potential also ranked the lowest, with short anneals. DFT relaxed up to 5 of each count, and a lower one may exist.", "reaction": "4 CH4(g) + 2 NH3(g) → Me-amd* + 6.5 H2(g)", "how_to_read": "A further copy's energy is the mean for those added since the row before. Structures have z from the clean slab's highest atom, and leave out H. Distances between copies leave out H.", "clean_face_in_rev-vdW-DF2": {"sides_Å": [[12.78, 0.0], [-2.39, 12.08]], "repeats_of_its_smallest_cell": 4, "work_function_eV": 4.92, "highest_atoms_Å": "Ni 0.69 3.91 -1.69; Ni 6.48 6.93 -1.69; Ni -0.51 9.95 -1.69; Ni 7.68 0.89 -1.69; Ni 2.95 5.35 -1.38; Ni 8.74 8.37 -1.38; Ni 1.75 11.39 -1.38; Ni 9.93 2.33 -1.38; Si 2.22 7.40 -0.60; Si 8.01 10.42 -0.60; Si 3.42 1.36 -0.60; Si 9.21 4.38 -0.60; Ni 4.51 3.48 -0.51; Ni 10.30 6.50 -0.51; Ni 3.31 9.52 -0.51; Ni 11.50 0.46 -0.51; Si -0.56 5.36 -0.29; Si 5.24 8.38 -0.29; Si -1.75 11.40 -0.29; Si 6.43 2.34 -0.29; Si 4.90 5.86 -0.21; Si 10.69 8.88 -0.21; Si 3.70 11.90 -0.21; Si 11.89 2.84 -0.21; Ni 1.05 1.61 -0.25; Ni 6.84 4.63 -0.25; Ni -0.15 7.65 -0.25; Ni 5.65 10.67 -0.25; Si 2.29 3.52 0.00; Si 8.08 6.54 0.00; Si 1.09 9.56 0.00; Si 9.28 0.50 0.00"}, "layers": [{"copies": 1, "per_nm²": 0.6, "each_further_copy_eV": {"rev-vdW-DF2": 2.34, "r²SCAN+rVV10": 2.66, "optB88-vdW": 2.22, "RPBE": 4.39, "range": "2.17 eV, 75% of their mean size (0.44 eV without RPBE)", "signs": "agree"}, "in_rev-vdW-DF2": {"copies_by_their_bonds": {"N to 1 Si (×2)": 1}, "bonds_to_the_slab_Å": {"N–Si": "1.84 to 1.87"}, "mean_bader_charge_e": -0.87, "work_function_eV": 3.83, "largest_move_of_a_slab_atom_Å": 0.35, "structure_Å": "C 9.71 1.37 2.54; N 8.61 0.87 1.69; C 7.36 0.85 2.21; C 7.15 1.48 3.56; N 6.30 0.31 1.59; C 5.03 0.20 2.34"}}, {"copies": 2, "per_nm²": 1.3, "each_further_copy_eV": {"rev-vdW-DF2": 2.49, "r²SCAN+rVV10": 2.84, "optB88-vdW": 2.34, "RPBE": 4.74, "range": "2.40 eV, 77% of their mean size (0.50 eV without RPBE)", "signs": "agree"}, "mean_of_all_copies_eV": {"rev-vdW-DF2": 2.42, "r²SCAN+rVV10": 2.75, "optB88-vdW": 2.28, "RPBE": 4.56}, "in_rev-vdW-DF2": {"copies_by_their_bonds": {"N to 1 Si (×2)": 1, "C to 1 Si; N to 1 Si (×2)": 1}, "bonds_to_the_slab_Å": {"C–Si": "2.00", "N–Si": "1.75 to 1.86"}, "to_the_nearest_other_copy_Å": "4.22", "mean_bader_charge_e": -1.44, "work_function_eV": 3.46, "largest_move_of_a_slab_atom_Å": 0.48, "structure_Å": "C 3.95 12.78 2.46; N 3.06 11.92 1.66; C 1.98 11.40 2.27; C 1.61 11.92 3.64; N 1.20 10.43 1.74; C 0.15 9.85 2.60; C 2.00 3.45 2.77; N 1.55 4.04 1.52; C 0.18 4.58 1.48; C -0.10 5.50 2.66; N -0.83 3.49 1.34; C -1.92 3.36 2.29"}}, {"copies": 3, "per_nm²": 1.9, "each_further_copy_eV": {"rev-vdW-DF2": 2.5, "r²SCAN+rVV10": 2.85, "optB88-vdW": 2.33, "RPBE": 4.89, "range": "2.56 eV, 81% of their mean size (0.52 eV without RPBE)", "signs": "agree"}, "mean_of_all_copies_eV": {"rev-vdW-DF2": 2.44, "r²SCAN+rVV10": 2.78, "optB88-vdW": 2.3, "RPBE": 4.67}, "in_rev-vdW-DF2": {"copies_by_their_bonds": {"C to 1 Si; N to 1 Si (×2)": 2, "N to 1 Si (×2)": 1}, "bonds_to_the_slab_Å": {"C–Si": "1.98 to 2.00", "N–Si": "1.75 to 1.86"}, "to_the_nearest_other_copy_Å": "3.50 to 4.22", "mean_bader_charge_e": -1.64, "work_function_eV": 3.22, "largest_move_of_a_slab_atom_Å": 0.5, "structure_Å": "C 1.90 3.28 2.75; N 1.54 4.01 1.54; C 0.17 4.55 1.48; C -0.11 5.47 2.67; N -0.83 3.46 1.35; C -1.90 3.29 2.31; C 7.81 6.48 2.78; N 7.37 7.04 1.51; C 6.01 7.61 1.47; C 5.78 8.58 2.63; N 4.96 6.56 1.36; C 3.85 6.53 2.30; C 3.88 12.71 2.53; N 3.01 11.84 1.72; C 1.94 11.29 2.31; C 1.53 11.78 3.68; N 1.20 10.31 1.74; C 0.16 9.68 2.56"}}, {"copies": 4, "per_nm²": 2.6, "each_further_copy_eV": {"rev-vdW-DF2": 2.67, "r²SCAN+rVV10": 2.96, "optB88-vdW": 2.48, "RPBE": 5.65, "range": "3.17 eV, 92% of their mean size (0.48 eV without RPBE)", "signs": "agree"}, "mean_of_all_copies_eV": {"rev-vdW-DF2": 2.5, "r²SCAN+rVV10": 2.83, "optB88-vdW": 2.34, "RPBE": 4.92}, "in_rev-vdW-DF2": {"copies_by_their_bonds": {"C to 1 Si; N to 1 Si (×2)": 4}, "bonds_to_the_slab_Å": {"C–Si": "1.98", "N–Si": "1.76 to 1.77"}, "to_the_nearest_other_copy_Å": "3.47", "mean_bader_charge_e": -2.0, "work_function_eV": 3.44, "largest_move_of_a_slab_atom_Å": 0.39, "structure_Å": "C 7.70 6.32 2.77; N 7.32 6.98 1.52; C 5.96 7.55 1.48; C 5.73 8.50 2.65; N 4.93 6.48 1.38; C 3.84 6.42 2.33; C 1.91 3.30 2.77; N 1.53 3.96 1.52; C 0.17 4.53 1.48; C -0.06 5.48 2.65; N -0.86 3.46 1.38; C -1.95 3.40 2.33; C 8.90 0.28 2.77; N 8.52 0.94 1.52; C 7.16 1.51 1.48; C 6.93 2.46 2.65; N 6.13 0.44 1.38; C 5.03 0.39 2.33; C 0.71 9.34 2.77; N 0.34 10.00 1.52; C -1.02 10.57 1.48; C -1.26 11.52 2.65; N -2.06 9.50 1.38; C -3.15 9.44 2.33"}}, {"copies": 5, "per_nm²": 3.2, "each_further_copy_eV": {"rev-vdW-DF2": 4.38, "r²SCAN+rVV10": 5.08, "optB88-vdW": 4.12, "RPBE": 6.36, "range": "2.24 eV, 45% of their mean size (0.96 eV without RPBE)", "signs": "agree"}, "mean_of_all_copies_eV": {"rev-vdW-DF2": 2.87, "r²SCAN+rVV10": 3.28, "optB88-vdW": 2.7, "RPBE": 5.21}, "in_rev-vdW-DF2": {"copies_by_their_bonds": {"N to 1 Si (×2)": 4, "N to 1 Ni; N to 1 Si": 1}, "bonds_to_the_slab_Å": {"N–Ni": "2.01", "N–Si": "1.83 to 1.97"}, "to_the_nearest_other_copy_Å": "3.01 to 3.30", "mean_bader_charge_e": -0.91, "work_function_eV": 1.81, "largest_move_of_a_slab_atom_Å": 0.36, "structure_Å": "C 12.62 6.50 2.54; N 12.35 5.28 1.80; C 11.87 4.22 2.45; C 11.59 4.30 3.93; N 11.60 3.10 1.80; C 11.22 1.94 2.59; C -3.04 9.25 2.45; N -1.79 9.32 1.68; C -0.66 9.56 2.35; C -0.69 9.53 3.87; N 0.53 9.79 1.75; C 1.67 10.15 2.60; C 5.98 2.78 2.54; N 6.96 2.04 1.73; C 7.65 1.06 2.34; C 7.19 0.58 3.70; N 8.70 0.45 1.76; C 9.41 -0.56 2.56; C 4.75 8.59 2.65; N 5.80 8.00 1.83; C 6.68 7.19 2.43; C 6.43 6.77 3.86; N 7.76 6.69 1.81; C 8.71 5.88 2.60; C 1.35 0.58 2.72; N 1.53 1.80 1.96; C 2.13 2.81 2.55; C 2.55 2.74 4.00; N 2.43 3.91 1.81; C 2.93 5.12 2.44"}}, {"copies": 6, "per_nm²": 3.9, "each_further_copy_eV": {"rev-vdW-DF2": 4.74, "r²SCAN+rVV10": 5.1, "optB88-vdW": 4.55, "RPBE": 8.63, "range": "4.08 eV, 71% of their mean size (0.55 eV without RPBE)", "signs": "agree"}, "mean_of_all_copies_eV": {"rev-vdW-DF2": 3.19, "r²SCAN+rVV10": 3.58, "optB88-vdW": 3.01, "RPBE": 5.78}, "in_rev-vdW-DF2": {"copies_by_their_bonds": {"N to 1 Si (×2)": 4, "N to 1 Ni; N to 1 Si": 2}, "bonds_to_the_slab_Å": {"N–Ni": "1.98", "N–Si": "1.85 to 1.98"}, "to_the_nearest_other_copy_Å": "2.91 to 3.07", "mean_bader_charge_e": -0.9, "work_function_eV": 1.71, "largest_move_of_a_slab_atom_Å": 0.34, "structure_Å": "C -1.70 12.48 2.60; N -0.90 11.55 1.80; C 0.07 10.91 2.46; C 0.14 11.12 3.96; N 0.99 10.15 1.85; C 1.99 9.47 2.68; C 5.32 9.42 2.59; N 6.01 8.43 1.78; C 6.95 7.72 2.41; C 6.96 7.75 3.93; N 7.92 7.04 1.77; C 8.94 6.40 2.59; C 3.64 6.44 2.47; N 4.70 5.74 1.78; C 5.59 5.01 2.48; C 5.41 4.78 3.97; N 6.60 4.44 1.85; C 7.36 3.44 2.57; C 0.30 6.55 2.60; N -0.40 7.57 1.86; C -1.37 8.21 2.48; C -1.47 8.11 3.99; N -2.26 8.92 1.74; C -3.27 9.76 2.34; C 2.90 3.20 2.61; N 1.74 3.47 1.76; C 0.52 3.46 2.37; C 0.51 3.59 3.88; N -0.63 3.34 1.69; C -1.88 3.49 2.42; C 2.73 12.74 2.34; N 3.98 12.39 1.68; C 5.12 12.49 2.40; C 5.05 12.53 3.92; N 6.35 12.53 1.83; C 7.49 12.41 2.73"}}, {"copies": 7, "per_nm²": 4.5, "each_further_copy_eV": {"rev-vdW-DF2": 8.1, "r²SCAN+rVV10": 8.49, "optB88-vdW": 8.01, "RPBE": 11.98, "range": "3.97 eV, 43% of their mean size (0.48 eV without RPBE)", "signs": "agree"}, "mean_of_all_copies_eV": {"rev-vdW-DF2": 3.89, "r²SCAN+rVV10": 4.28, "optB88-vdW": 3.72, "RPBE": 6.66}, "in_rev-vdW-DF2": {"copies_by_their_bonds": {"N to 1 Ni; N to 1 Si": 3, "N to 1 Si (×2)": 3, "N to 1 Si": 1}, "bonds_to_the_slab_Å": {"N–Ni": "1.94 to 2.02", "N–Si": "1.84 to 1.99"}, "to_the_nearest_other_copy_Å": "2.52 to 2.87", "mean_bader_charge_e": -0.84, "work_function_eV": 1.88, "largest_move_of_a_slab_atom_Å": 0.48, "structure_Å": "C 2.51 12.88 2.24; N 3.44 11.90 1.74; C 4.41 11.44 2.57; C 4.13 11.23 4.06; N 5.53 10.99 2.05; C 6.58 10.62 2.97; C 4.75 8.32 2.52; N 5.94 8.09 1.74; C 6.99 7.58 2.38; C 7.01 7.49 3.89; N 8.09 7.17 1.73; C 9.16 6.63 2.55; C 7.04 1.96 4.80; N 7.63 1.52 3.56; C 8.92 1.55 3.43; C 9.74 1.99 4.64; N 9.59 1.18 2.27; C 10.95 0.80 2.60; C 0.22 6.44 2.68; N -0.38 7.49 1.89; C -1.26 8.24 2.50; C -1.36 8.21 4.02; N -2.10 8.99 1.76; C -3.07 9.81 2.44; C 2.95 3.20 2.57; N 1.79 3.35 1.71; C 0.58 3.44 2.31; C 0.58 3.51 3.83; N -0.56 3.43 1.61; C -1.79 3.95 2.18; C -1.40 12.63 2.47; N -0.77 11.58 1.71; C 0.15 10.89 2.39; C 0.25 11.12 3.88; N 0.97 10.03 1.80; C 1.79 9.19 2.65; C 3.12 6.01 2.01; N 4.43 5.68 1.55; C 5.40 5.14 2.34; C 5.19 4.86 3.81; N 6.52 4.80 1.74; C 7.45 3.97 2.43"}}, {"copies": 8, "per_nm²": 5.2, "mean_of_all_copies_eV": {"rev-vdW-DF2": 4.65, "r²SCAN+rVV10": 5.11, "optB88-vdW": 4.4, "RPBE": 7.23}, "in_rev-vdW-DF2": {"copies_by_their_bonds": {"N to 1 Si": 4, "N to 1 Ni; N to 1 Si": 4}, "bonds_to_the_slab_Å": {"N–Ni": "2.00", "N–Si": "1.79 to 1.94"}, "to_the_nearest_other_copy_Å": "2.84", "mean_bader_charge_e": -0.74, "work_function_eV": 2.69, "largest_move_of_a_slab_atom_Å": 1.11, "structure_Å": "C 13.56 6.06 5.33; N 13.03 5.90 3.99; C 11.96 5.19 3.82; C 11.27 4.55 5.01; N 11.33 5.03 2.58; C 9.88 5.01 2.79; C 12.36 12.10 5.33; N 11.83 11.94 3.99; C 10.77 11.23 3.82; C 10.07 10.59 5.01; N 10.14 11.07 2.58; C 8.68 11.05 2.79; C 7.76 3.05 5.33; N 7.24 2.90 3.99; C 6.17 2.18 3.82; C 5.47 1.54 5.01; N 5.55 2.01 2.58; C 4.09 1.99 2.78; C 6.57 9.09 5.33; N 6.04 8.94 3.99; C 4.98 8.22 3.82; C 4.28 7.58 5.01; N 4.35 8.05 2.58; C 2.90 8.03 2.78; C 1.19 11.35 2.10; N 0.88 10.03 1.61; C 0.15 9.20 2.39; C 0.24 9.22 3.89; N -0.57 8.27 1.81; C -1.71 7.85 2.62; C 8.18 8.33 2.10; N 7.87 7.01 1.61; C 7.14 6.19 2.39; C 7.23 6.21 3.89; N 6.41 5.25 1.81; C 5.28 4.84 2.62; C 9.38 2.29 2.10; N 9.06 0.97 1.61; C 8.33 0.15 2.39; C 8.42 0.17 3.89; N 7.61 -0.79 1.81; C 6.47 -1.20 2.62; C 2.39 5.31 2.10; N 2.08 3.99 1.61; C 1.34 3.16 2.39; C 1.44 3.18 3.89; N 0.62 2.23 1.81; C -0.51 1.81 2.62"}}], "denser_layers": "The search stopped once further copies bound over 3.5 eV more weakly than a lone one on PET-MAD. Beyond 6 in the cell further copies bind over 3.5 eV more weakly than a lone one in rev-vdW-DF2, so those rows are forced packings. A real layer may saturate well before that, or take up more by rebuilding the face further.", "whether_the_methods_agree_on_further_copies": {"margin_eV": 0.05, "on_each_member's_sign": {"agree": 7, "disagree": 0}, "on_each_pair's_order": {"agree": 19, "disagree": 0, "too_close_to_tell": 2}}, "doubts": ["Some of these results are doubtful; see the notes after them."], "notes_on_the_results": {"doubts": ["With 8 in the cell, atoms of the slab move by up to 1.1 Å, which the listed structures don't show. So those energies include a lifting of atoms or a rebuilding of the face, which wasn't searched for itself. They can lie several eV a cell above the lowest, so no further copy's energy is listed between such a row and the next."]}, "run_times": ["a search for a fragment's layers with the learned potential PET-MAD (240 atoms): 5,788 s on 16 vCPUs (AMD EPYC).", "anneals by molecular dynamics, and relaxations with a learned potential, and not DFT, 8 runs (135 to 240 atoms): 118 to 155 s each on one shared H100.", "relaxations with a learned potential, and not DFT, 8 runs (135 to 240 atoms): 2 to 5 s each on one shared H100.", "rev-vdW-DF2 relaxation of a slab in our DFT code, 34 runs (120 to 240 atoms): 55 to 729 s each on 16 vCPUs (AMD EPYC, Intel Xeon).", "a run of our DFT code that needed more memory (135 atoms): 925 s on 16 vCPUs (AMD EPYC).", "rev-vdW-DF2 single point on a slab in our DFT code, with a search for lower electronic states, 4 runs (135 to 240 atoms): 465 to 743 s each on 32 vCPUs (AMD EPYC, Intel Xeon).", "r²SCAN+rVV10 single point on a slab in our DFT code, with a search for lower electronic states, 6 runs (120 to 195 atoms): 214 to 482 s each on 16 vCPUs (AMD EPYC).", "optB88-vdW single point on a slab in our DFT code, with a search for lower electronic states, 6 runs (120 to 195 atoms): 69 to 159 s each on 16 vCPUs (AMD EPYC).", "RPBE single point on a slab in our DFT code, with a search for lower electronic states, 6 runs (120 to 195 atoms): 54 to 126 s each on 16 vCPUs (AMD EPYC).", "rev-vdW-DF2 single point on a slab in our DFT code, with a search for lower electronic states, 6 runs (120 to 195 atoms): 36 to 1,162 s each on 16 vCPUs (AMD EPYC).", "r²SCAN+rVV10 single point on a slab in our DFT code, with a search for lower electronic states, 3 runs (210 to 240 atoms): 257 to 317 s each on 32 vCPUs (AMD EPYC, Intel Xeon).", "optB88-vdW single point on a slab in our DFT code, with a search for lower electronic states, 3 runs (210 to 240 atoms): 72 to 107 s each on 32 vCPUs (AMD EPYC, Intel Xeon).", "RPBE single point on a slab in our DFT code, with a search for lower electronic states, 3 runs (210 to 240 atoms): 62 to 90 s each on 32 vCPUs (AMD EPYC)."]}